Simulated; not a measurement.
{"formula": "Mg2Rh3As", "space_group": "R-3m", "property": "Bader charges", "method": {"name": "r²SCAN, with Bader's analysis of the density", "program": "our DFT code", "known_error": "In our tests on over 100 crystals, our DFT code's and VASP's mean charges of an element differed by 0.01 e in the median, and by about 0.3 e at most, in perchlorates, where our DFT code's match a calculation with all the electrons."}, "notes": ["A Bader charge is not an oxidation state: in a salt it's usually smaller, and in an alloy it also counts how the atoms share the space.", "Our own script averages the atoms' charges, and gives any maximum of the density on a bond between two like atoms of a non-metal or metalloid to those atoms.", "Electrons between the atoms, as in an electride, count as an atom's unless the density has a maximum there."], "structure": {"cell": {"a": 5.408, "c": 11.21}, "sites": [["Mg", "6c", 0, 0, 0.3738], ["Rh", "9d", 0.5, 0, 0.5], ["As", "3a", 0, 0, 0]], "relaxed_in": "r²SCAN", "starting_structure": "a calculated one from the Alexandria database"}, "values": {"mean_charges_e": {"Mg": 1.6, "Rh": -0.99, "As": -0.23}, "mean_basin_volumes_Å3": {"Mg": 6.1, "Rh": 21.9, "As": 16.6}}, "ground_state": {"method": "r²SCAN", "program": "our DFT code", "energy_above_hull_meV_per_atom": 70, "magnetic_order": "none"}, "run_times": {"this_property": ["Our DFT code, r²SCAN single point with Bader charges (6 atoms, 10×10×10 k-mesh): 16 s on 4 vCPUs (AMD EPYC)."]}}